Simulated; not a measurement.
{"reaction": "[Sb(OH)₆]⁻ + H₂O₂ ⇌ [Sb(HO₂)(OH)₅]⁻ + H₂O", "what": "Exchange of hydroxide, oxide or water for H₂O₂, to give Sb(V) with 1 × peroxide, at a net charge of −1", "ligand": {"name": "peroxide", "as_a_neutral_molecule": "H₂O₂", "SMILES_without_its_movable_protons,_and_with_its_donors_numbered": "[O-:1][O-:2]"}, "about": "An equilibrium in water at 25 °C and infinite dilution, of the sort that decides what wet etches, cleans and polishes dissolve and keep in solution. A complex here has one central atom, and is given in its lowest form found, with whatever number of bound waters that has. Ions and ligands are crossed to fill series, so many of these species would really precipitate, polymerise or react further, or form too slowly to be seen, and none of that is considered.", "series": ["Exchange of hydroxide, oxide or water for H₂O₂, to give M(V) with 1 × peroxide, at a net charge of −1", "Exchange of hydroxide, oxide or water for L, with a charge of 0, to give Sb(V) with 1 × L, at a net charge of −1", "Exchange of hydroxide, oxide or water for H₂O₂, to give Sb(V) with n × peroxide, at a net charge of −1", "Exchange of hydroxide, oxide or water for H₂O₂, to give Sb(V) with 1 × peroxide, at a net charge of q"], "method": {"solvent": "There are two models of the water, both inside a continuum. The fuller one gives each solute 12 explicit outer waters, beyond any that are bound to its centre. The other has no outer waters. The continuum has no hydrogen bonds, and hydrates small or highly charged ions too weakly, so without outer waters a reaction that neutralises charge is often too favourable by many powers of ten.", "structures": "The learned potential OrbMol-v2, with a cheap continuum and corrections from DFT, searched the number of bound waters, the donors, the protons' places, the shape and the conformation. The lowest forms were then relaxed in B3LYP-D4 by PySCF, in C-PCM water with SMD's radii, with def2-SVP on H to F, def2-TZVP on heavier atoms (less the main groups' f functions), and diffuse functions on N, chalcogens and halogens. They were ranked by their free energy in ωB97M-V, the main method, less 8 kJ/mol for each bound water, which is our estimate of its gain from outer waters. The lowest was given outer waters, as were any close second and any likely form with one or two more bound waters, which may last only among outer ones. The lowest of those was then taken, by that method and the potential's vibrations, or by DFT's own where those were in doubt. It's used in every method. The model with no outer waters uses the form from which that cluster was begun, which needn't be its own lowest. Except under its clusters, a species is described below as it is with no outer waters.", "outer_waters": "The learned potential searched about 250 arrangements of the outer waters on that form, and B3LYP-D4 relaxed the whole of the likeliest cluster in which the solute keeps its protons and ligands. Its vibrations are from one-sided differences of DFT's forces, less the potential's estimate of their anharmonic error. A solute X has the chemical potential of X(H₂O)₁₂, less that of (H₂O)₁₂ at a twelfth of the liquid's concentration. One minimum so stands for the liquid's many arrangements. Bound waters may come off as it relaxes, which leaves more than 12 outer ones, and those further ones are subtracted at water's own chemical potential. The solute's conformation isn't searched again among the waters, so it may keep an inner hydrogen bond that they would really open. A free ligand, or an ion with only water's ligands, usually has the mean of two or three independent searches. Any CCSD(T) value with outer waters is ωB97M-V's, plus what CCSD(T) changes in the reaction without them, in which each proton is for this counted as H₃O⁺ less H₂O. There is none if a species has another form among the waters.", "free_energies": "All methods share the terms for nuclear motion: a rigid rotor with B3LYP-D4's unscaled harmonic vibrations, from differences of its forces, with Grimme's free-rotor entropy for modes under about 100 cm⁻¹. Small imaginary wavenumbers, which waters' nearly free turns often give, count as real. The terms include the spin's multiplicity and the symmetry number, which for a complex and its clusters is that of its donors on the nearest ideal polyhedron, halved if it's chiral and its ligand isn't. A linear complex has the whole molecule's, if that is larger. Other forms, conformers and orbital degeneracy aren't counted. Solutes are at 1 mol/L, and water is the pure liquid.", "energies": "Final energies are single points by PySCF, in the def2-TZVPD basis with density fitting, in SMD's continuum of water at 25 °C, with SMD18's radii for Br and I and at least 2 Å for each metal. Elements past Kr have def2's scalar-relativistic core potentials, and there is no other relativity, no spin–orbit coupling and no counterpoise correction. The second continuum is C-PCM, with 1.2 times the van der Waals radii (1.32 Å for H, and at least 2.4 Å for metals) and no surface tensions. The values in a vacuum are on the same structures. There most ions with two or more negative charges don't bind their last electrons, which only the basis holds in. CCSD(T) is a composite estimate of its basis limit in a vacuum, with ωB97M-V's solvation energy added: Hartree–Fock in quadruple zeta, MP2's correlation extrapolated from triple and quadruple zeta (both by PySCF), and Psi4's DLPNO-CCSD(T) less its local MP2 in triple zeta, with its normal cut-offs, but for a tight one on pairs and looser ones on triples. The bases are jun-cc-pV(n+d)Z for H, B to F and Al to Cl, cc-pwCVnZ for the d block, and aug-cc-pwCVnZ less its highest diffuse shell for the heavier p block, with core potentials from Cu on. The d block's outer cores and the heavier p block's d shells are correlated, and other cores are frozen. On 14 small reactions of ours, the local approximation was 0.014 eV (0.6% of their mean size) from canonical CCSD(T) on average, and at most 0.04 eV (3%), and bound every complex a little too weakly.", "water": "With outer waters, a water molecule's chemical potential is the step from (H₂O)₁₂ to (H₂O)₁₃, by the means of about 16 searches of each. Without them, it's that of one molecule in the continuum, at 55.34 mol/L.", "properties": "Charges, spins and Wiberg's bond orders are of ωB97M-V's orbitals in SMD, in intrinsic atomic orbitals that are built on the free atoms' Hartree–Fock orbitals. The frontier levels are that calculation's too, where the lowest empty one is often a diffuse state, and the dipole is about the centre of mass.", "tests": "Of 464 species that were searched again with twice the starts, 13 came out over 14 kJ/mol lower with outer waters, which is 2.5 powers of ten in a constant, and 13 as much higher. The largest fall was 25 kJ/mol. Of 925 searches of outer waters on ions that had several, 1 ended over 25 kJ/mol above their middle one, or the lower of two. Such a stray is left out, but wouldn't be noticed in a complex with a ligand, which nearly always has only one. In 189 reactions with no outer waters, ωB97M-V/def2-QZVPPD was 2.9 kJ/mol from the main method on average (4.2% of their free energies' mean size). In 189 reactions with no outer waters, ωB97M-V by Psi4 was 0.9 kJ/mol from the main method on average (1.3% of their free energies' mean size).", "runs": "The runs below include those on rival forms, whose warnings needn't apply to the forms that are used."}, "results": [{"model": "with 12 outer waters", "equation": "[Sb(OH)₆]⁻ + H₂O₂ ⇌ [Sb(HO₂)(OH)₅]⁻ + H₂O", "known_error": "We found too few measured constants of this sort to check it. As a rough guide, this is the check of our binding constants. Against 553 binding constants that were measured, or follow from measured constants, ωB97M-V's values with 12 outer waters were 2.5 powers of ten off on average (50% of their mean size), with a mean error of +1.8.", "scatter": "Independent searches of one solute's outer waters scatter by about 6 kJ/mol, which here is a standard deviation of about 1.3 in the value.", "log₁₀ K of exchange": {"ωB97M-V": 1.9, "PBE0-D3(BJ)": 2.4, "r²SCAN-D4": 1.8, "CCSD(T)": 1.9}, "agreement": "The 4 methods agree in sign, and span 0.6, or 32% of ωB97M-V's value. They share the structures and the model of the water, whose errors aren't in that spread."}, {"model": "with no outer waters", "equation": "[Sb(OH)₆]⁻ + H₂O₂ ⇌ [Sb(HO₂)(OH)₅]⁻ + H₂O", "known_error": "We found too few measured constants of this sort to check it. As a rough guide, this is the check of our binding constants. Against 553 binding constants that were measured, or follow from measured constants, ωB97M-V's values with no outer waters were 9.3 powers of ten off on average (185% of their mean size), with a mean error of +9.3.", "log₁₀ K of exchange": {"ωB97M-V": -0.3, "PBE0-D3(BJ)": -0.2, "r²SCAN-D4": 0.5, "LC-ωPBE-D3(BJ)": -0.7, "CCSD(T)": -0.2}, "agreement": "The 5 methods differ in sign, and span 1.2. They share the structures and the model of the water, whose errors aren't in that spread.", "in_another_continuum": {"ωB97M-V in C-PCM": 0.3}}], "free_energy's_parts_kJ_per_mol": {"ωB97M-V energy in a vacuum": -20.3, "ωB97M-V SMD solvation": 12.6, "B3LYP-D4 nuclear motion, with spin and symmetry": 9.3, "total with no outer waters": 1.6, "ωB97M-V change to the model with outer waters": -12.2, "total with 12 outer waters": -10.6}, "species": [{"species": "[Sb(OH)₆]⁻", "spin": "singlet", "coordination_number": 6, "shape": "octahedral", "bonds_to_the_centre": [{"donor": "OH", "B3LYP-D4_lengths_Å": [2.013, 2.02, 2.02, 2.02, 2.021, 2.027], "ωB97M-V_bond_orders": [0.57, 0.56, 0.56, 0.56, 0.56, 0.56]}], "ωB97M-V_charges_e": {"Sb": 2.39, "OH, on average": -0.56}, "most_positive_proton": {"on": "O", "ωB97M-V_charge_e": 0.393, "B3LYP-D4_bond_length_Å": 0.97}, "ωB97M-V_levels_eV": {"highest filled": -10.612, "lowest empty": 0.404}, "ωB97M-V_dipole_D": 3.66, "ωB97M-V_SMD_solvation_energy_kJ_per_mol": -309.4, "CCSD_T1_diagnostic": 0.0146, "B3LYP-D4_zero_point_energy_kJ_per_mol": 206.2, "B3LYP-D4_symmetric_stretch_of_the_bonds_to_the_centre_cm⁻¹": 555, "symmetry_number": 24, "searched": {"relaxations by the learned potential": 264, "constitutions ranked by DFT": 6, "forms that DFT began to relax": 5}, "its_clusters_with_outer_waters": [{"hydrogen_bonds_given_to_the_outer_waters": 6, "hydrogen_bonds_taken_from_them": 9, "ωB97M-V_charge_on_them_e": -0.35, "B3LYP-D4_bonds_to_the_centre_Å": {"OH": [2.006, 2.013, 2.022, 2.024, 2.035, 2.04]}, "ωB97M-V_chemical_potential_less_that_with_no_outer_waters_kJ_per_mol": 4.0}, {"hydrogen_bonds_given_to_the_outer_waters": 6, "hydrogen_bonds_taken_from_them": 9, "ωB97M-V_charge_on_them_e": -0.33, "B3LYP-D4_bonds_to_the_centre_Å": {"OH": [2.011, 2.015, 2.018, 2.019, 2.023, 2.037]}, "ωB97M-V_chemical_potential_less_that_with_no_outer_waters_kJ_per_mol": 5.3}, {"hydrogen_bonds_given_to_the_outer_waters": 6, "hydrogen_bonds_taken_from_them": 8, "ωB97M-V_charge_on_them_e": -0.3, "B3LYP-D4_bonds_to_the_centre_Å": {"OH": [2.009, 2.017, 2.018, 2.019, 2.029, 2.043]}, "ωB97M-V_chemical_potential_less_that_with_no_outer_waters_kJ_per_mol": 5.3}]}, {"species": "H₂O₂", "spin": "singlet", "the_ligands'_movable_protons_are_on": {"O": 2}, "most_positive_proton": {"on": "O", "ωB97M-V_charge_e": 0.427, "B3LYP-D4_bond_length_Å": 0.975}, "ωB97M-V_most_negative_donor's_charge_e": -0.43, "ωB97M-V_levels_eV": {"highest filled": -11.226, "lowest empty": 1.436}, "ωB97M-V_dipole_D": 2.77, "ωB97M-V_SMD_solvation_energy_kJ_per_mol": -37.8, "CCSD_T1_diagnostic": 0.012, "B3LYP-D4_zero_point_energy_kJ_per_mol": 68.7, "symmetry_number": 2, "searched": {"relaxations by the learned potential": 88, "constitutions ranked by DFT": 1, "forms that DFT began to relax": 1}, "its_clusters_with_outer_waters": [{"hydrogen_bonds_given_to_the_outer_waters": 2, "hydrogen_bonds_taken_from_them": 3, "ωB97M-V_charge_on_them_e": 0.06, "ωB97M-V_chemical_potential_less_that_with_no_outer_waters_kJ_per_mol": 17.4}, {"hydrogen_bonds_given_to_the_outer_waters": 2, "hydrogen_bonds_taken_from_them": 3, "ωB97M-V_charge_on_them_e": 0.05, "ωB97M-V_chemical_potential_less_that_with_no_outer_waters_kJ_per_mol": 14.0}, {"hydrogen_bonds_given_to_the_outer_waters": 2, "hydrogen_bonds_taken_from_them": 3, "ωB97M-V_charge_on_them_e": 0.04, "ωB97M-V_chemical_potential_less_that_with_no_outer_waters_kJ_per_mol": 11.1}]}, {"species": "[Sb(HO₂)(OH)₅]⁻", "spin": "singlet", "coordination_number": 6, "shape": "octahedral", "opposite_each_other": ["O of HO₂ and OH", "OH and OH", "OH and OH"], "bonds_to_the_centre": [{"donor": "O of HO₂", "B3LYP-D4_lengths_Å": [2.082], "ωB97M-V_bond_orders": [0.48]}, {"donor": "OH", "B3LYP-D4_lengths_Å": [2.005, 2.006, 2.01, 2.02, 2.03], "ωB97M-V_bond_orders": [0.58, 0.59, 0.58, 0.57, 0.55]}], "ωB97M-V_charges_e": {"Sb": 2.38, "HO₂": -0.62, "OH, on average": -0.55}, "the_ligands'_movable_protons_are_on": {"O": 1}, "most_positive_proton": {"on": "O", "ωB97M-V_charge_e": 0.401, "B3LYP-D4_bond_length_Å": 0.979}, "ωB97M-V_levels_eV": {"highest filled": -9.78, "lowest empty": 0.396}, "ωB97M-V_dipole_D": 6.23, "ωB97M-V_SMD_solvation_energy_kJ_per_mol": -303.8, "CCSD_T1_diagnostic": 0.0151, "B3LYP-D4_zero_point_energy_kJ_per_mol": 216.9, "symmetry_number": 4, "searched": {"relaxations by the learned potential": 132, "constitutions ranked by DFT": 13, "forms that DFT began to relax": 7}, "B3LYP-D4_harmonic_wavenumbers_cm⁻¹": "62i 123 138 164 166 184 206 222 224 233 236 241 262 277 284 305 391 480 493 529 544 555 559 905 915 921 928 937 944 1370 3624 3740 3770 3771 3772 3778", "B3LYP-D4_atoms_Å": "Sb 0.000 0.000 0.000; O -0.981 1.806 0.333; O -0.016 2.867 0.515; O 1.296 0.895 -1.242; O 1.225 0.497 1.540; O -1.374 -0.753 1.275; O -1.182 -0.355 -1.586; O 0.890 -1.770 -0.303; H 0.502 2.558 1.286; H 1.273 1.853 -1.076; H 0.835 0.172 2.369; H -1.341 -1.723 1.241; H -1.971 -0.843 -1.299; H 1.598 -1.896 0.351", "its_clusters_with_outer_waters": [{"hydrogen_bonds_given_to_the_outer_waters": 5, "hydrogen_bonds_taken_from_them": 7, "ωB97M-V_charge_on_them_e": -0.2, "B3LYP-D4_bonds_to_the_centre_Å": {"O of HO₂": [2.072], "OH": [1.997, 2.005, 2.005, 2.027, 2.039]}, "ωB97M-V_chemical_potential_less_that_with_no_outer_waters_kJ_per_mol": -2.2}], "the_first_cluster's_B3LYP-D4_atoms_Å": "Sb 0.000 0.000 0.000; O -0.987 1.749 0.511; O -0.453 2.357 1.706; O 0.873 0.888 -1.572; O 1.515 0.532 1.257; O -0.934 -0.907 1.554; O -1.519 -0.368 -1.244; O 0.940 -1.724 -0.406; H -1.234 2.307 2.338; H 1.341 1.725 -1.323; H 1.179 1.283 1.784; H -0.825 -1.876 1.502; H -2.295 -0.799 -0.802; H 1.789 -1.559 -0.870; O -0.147 -3.742 1.027; H 0.319 -3.748 1.898; H 0.367 -3.126 0.452; O 2.410 3.120 -1.027; H 3.080 2.590 -0.546; H 1.944 3.649 -0.337; O 2.598 -1.309 2.934; H 2.816 -0.807 3.733; H 2.161 -0.653 2.332; O 3.937 1.098 0.218; H 3.083 0.867 0.670; H 4.608 1.128 0.916; O -2.824 -3.995 0.628; H -1.847 -3.918 0.773; H -2.930 -4.717 -0.009; O 3.159 -0.634 -1.904; H 3.668 -0.179 -1.202; H 2.368 -0.052 -1.992; O 1.135 -3.550 3.447; H 1.782 -4.253 3.613; H 1.677 -2.734 3.290; O -3.780 -1.539 -0.195; H -3.465 -2.440 0.062; H -3.842 -1.061 0.658; O -3.381 -0.242 2.300; H -2.449 -0.519 2.060; H -3.656 -0.843 3.009; O 0.920 4.550 0.817; H 0.382 3.824 1.213; H 1.426 4.919 1.557; O -2.436 1.727 -2.724; H -3.248 1.398 -3.135; H -2.105 0.967 -2.182; O -2.608 2.195 3.229; H -2.969 1.308 2.966; H -2.416 2.122 4.177"}], "run_times": ["a search by a learned potential (OrbMol-v2, with a cheap continuum), with single points by B3LYP-D4 in C-PCM water in PySCF, 3 runs (3 to 13 atoms): 18 to 80 s each on 8 vCPUs (AMD EPYC, Intel Xeon).", "relaxation of the likeliest forms by B3LYP-D4 in C-PCM water, in PySCF, 2 runs (13 to 14 atoms): 206 to 540 s each on 8 vCPUs (AMD EPYC).", "a search by a learned potential (OrbMol-v2, with a cheap continuum), with single points and forces by B3LYP-D4 in C-PCM water in PySCF, 2 runs (13 to 17 atoms): 68 to 329 s each on 8 vCPUs (AMD EPYC, Intel Xeon).", "relaxation of the likeliest forms by B3LYP-D4 in C-PCM water, in PySCF, 2 runs (3 to 4 atoms): 17 to 22 s each on 4 vCPUs (AMD EPYC).", "vibrations by B3LYP-D4 in C-PCM water, in PySCF, 2 runs (3 to 4 atoms): 5 to 9 s each on 4 vCPUs (AMD EPYC).", "def2-TZVPD single points in PySCF, in four functionals in SMD water, and in ωB97M-V also in C-PCM and a vacuum, 10 runs (3 to 14 atoms): 11 to 386 s each on 4 vCPUs (AMD EPYC, Intel Xeon).", "vibrations by B3LYP-D4 in C-PCM water, in PySCF, 2 runs (13 to 14 atoms): 135 to 201 s each on 16 vCPUs (AMD EPYC, Intel Xeon).", "a search of outer waters by a learned potential (OrbMol-v2, with a cheap continuum), 7 runs (40 to 50 atoms): 629 to 889 s each on 32 vCPUs (AMD EPYC).", "relaxation with outer waters by B3LYP-D4 in C-PCM water, in PySCF, 7 runs (40 to 50 atoms): 251 to 770 s each on 16 vCPUs (AMD EPYC, Intel Xeon).", "vibrations with outer waters by B3LYP-D4 in C-PCM water, in PySCF, 11 runs (40 to 50 atoms): 796 to 2,134 s each on 32 vCPUs (AMD EPYC, Intel Xeon).", "def2-TZVPD single points in PySCF, in three functionals in SMD water, 4 runs (49 to 50 atoms): 741 to 889 s each on 16 vCPUs (AMD EPYC, Intel Xeon).", "def2-TZVPD single points in PySCF, in three functionals in SMD water, 3 runs (40 atoms): 822 to 1,223 s each on 8 vCPUs (AMD EPYC)."]}